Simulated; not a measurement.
{"formula": "ScHf2Rh5", "space_group": "Pbam", "property": "optical response and colour of a metal", "method": {"name": "r²SCAN", "program": "dft", "known_error": "In our tests on 21 metals, its reflectance near 633 nm missed the measured one by 4 percentage points in the median, but by 19 to 28 in copper, TiN and AuAl₂, and in an earlier test by 38 in VN."}, "notes": ["The spectrum is that of independent particles, without local fields or spin–orbit coupling. The free electrons' damping isn't calculated, but taken as 0.1 eV. The transitions between bands are smeared by 0.1 eV, and their lifetimes, which would smooth peaks and dips, are left out.", "A reflectance is a flat surface's at normal incidence, and the colour is that of its mirror reflection in daylight. They and ε are means over polarisations. The film is free-standing and has that mean ε, and the sunlight is AM1.5G. The sphere is far smaller than the wavelength, and a value for a range is a mean over photon energy. The dip is the lowest clear local minimum from 390 to 750 nm, and its place is only rough.", "The lowest plasmon is taken as the first energy at which ε₁ rises through zero with an ε₂ under 2, or under 5 if that zero is sharp. The strongest peak of energy loss can lie far higher. Over 8 eV ε₁ often grazes zero, so the plasmon can be many eV wide, and another zero could have counted. Its energy hasn't been tested against measurement."], "structure": {"cell": {"a": 5.542, "b": 10.837, "c": 4.232}, "sites": [["Sc", "2a", 0, 0, 0], ["Hf", "4h", 0.1584, 0.3556, 0.5], ["Rh", "2c", 0, 0.5, 0], ["Rh", "4g", 0.0949, 0.7541, 0], ["Rh", "4h", 0.182, 0.1086, 0.5]], "relaxed_in": "r²SCAN", "starting_structure": "a guess, made by putting other elements into another crystal's structure, and relaxing or resizing it with learned potentials"}, "values": {"unscreened_plasma_energy_of_free_electrons_eV": 3.28, "least_unscreened_plasma_energy_over_polarisations_eV": 2.4, "polarisation_of_plasmon_and_onset": "along c", "lowest_plasmon_eV": 10.84, "interband_onset_eV": null, "reflectance_percent": {"450 nm": 47, "550 nm": 52, "633 nm": 54, "650 nm": 53}, "permittivity_at_633_nm": {"ε1": 4.5, "ε2": 24}, "dip_in_reflectance": {"wavelength_nm": 440, "reflectance_percent": 47}, "interband_ε2": {"0.5 eV": 64, "0.75 eV": 38, "1 eV": 32, "1.25 eV": 31, "1.5 eV": 29, "2 eV": 23, "3 eV": 17, "5 eV": 15}, "colour_CIELAB": {"L*": 77, "a*": 1, "b*": 5, "C*": 5}, "sunlight_absorbed_by_an_opaque_piece_percent": 44, "daylight_through_a_10_nm_film_percent": 22, "width_of_hyperbolic_range_eV": 0.0, "absorption_of_a_small_sphere_in_water_um2_per_um3": {"400 to 700 nm": 12, "700 to 1350 nm": 4.6}, "mean_interband_ε2_from_800_to_2500_nm": 36}, "ground_state": {"method": "r²SCAN", "program": "dft", "energy_above_hull_meV_per_atom": 18, "magnetic_order": "none"}, "notes_on_the_results": {"notes": ["The free electrons' plasma energy is 3.28 eV (3.6 along a, 2.4 along b and 3.7 along c). The plasmon is given for light polarised along c, where the crystal conducts best. That polarisation's ε₁ first rises through zero at 1.08 eV, but with an ε₂ of 29 that is too damped to count as a plasmon. The lowest zero that is sharp, or has little loss, is the plasmon at 10.84 eV.", "For light polarised along c, the ε₂ of the transitions between bands is already over 1 at 0.3 eV, the lowest energy that is looked at, so no onset is given. A clear window, in which it stays under 1 just above the plasmon, is looked for only where the plasmon lies under 5 eV.", "At 633 nm, depending on the polarisation, it reflects 55% along a, 54% along b and 51% along c, a contrast of 4 points.", "The absorption of a small sphere of it in water has no strong, clear peak between 0.5 and 5 eV, but rises to 36 μm² per μm³ by 5 eV. The sphere's plasmon needs ε₁ near −3.5 and a small ε₂.", "From 3.96 eV to 4.62 eV, ε₁ is negative for one polarisation and positive for another, and that is the widest of several such stretches. But to count as hyperbolic it has to be larger in size than ε₂ in both, and no such range is 0.05 eV wide. Within that stretch it comes nearest at 4.16 eV, where ε is 1.8 + 15i along a, 3.2 + 16i along b and −1.1 + 16i along c."]}, "run_times": {"this_property": ["r²SCAN single point with independent-particle optics (16 atoms, 240 k-points, 120-point k-mesh for the optics, 307 bands, k·p interpolation between the k-points): 8.0 min on 4 vCPUs (Intel Xeon)."]}}